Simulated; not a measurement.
{"formula": "Ag6Zn12Al", "space_group": "R-3", "property": "orbital make-up of the electronic states", "method": {"name": "r²SCAN, with Löwdin's projections of the states", "program": "our DFT code", "known_error": "In our tests on 61 crystals, our DFT code and VASP agreed within 0.05 eV on a centre and 1 point on a share nine times in ten, but another choice of orbitals often changes a share by 10 to 60% of itself, and typically moves a centre by 0.1 eV, or by 0.3 for an early metal's d and 0.7 for a metal's p."}, "notes": ["Our DFT code projects the states on free atoms' orbitals, made orthogonal by Löwdin's method, and our own script averages over energy, so counts and shares are approximate.", "A shell's centre is the mean energy of the middle 80% of its filled states, over all its element's atoms, and its marks are the means around their 10% and 90% points. Its count includes its share of the bonds, so a formally empty shell has one too.", "In our tests against measurement (in arXiv:1505.05245 and arXiv:2007.11150), r²SCAN put the d states of Zn and Cd 1.6 to 3.2 eV too high.", "Energies are from the Fermi level, and states are counted down to −12 eV, or −17 for Zn 3d and Al 3p. A shell may have gaps between its marks, so its centre is a mean and needn't be a level. Weight in a distant band can pull a mark far out, and the centre too.", "Densities of states are of both spins, and are converged to about 5%, except beside narrow peaks and in dips. Those at the Fermi level are averaged over about 0.1 eV, so beside a steep edge they take in its tail."], "caution": "Some of these results are doubtful; see the notes after them.", "values": {"filled_shells": {"Ag 4d": {"electrons_per_atom": 9.8, "centre_eV": -5.75, "lower_mark_eV": -7.3, "upper_mark_eV": -4.7}, "Zn 3d": {"electrons_per_atom": 10.0, "centre_eV": -7.97, "lower_mark_eV": -8.5, "upper_mark_eV": -7.3}, "Al 3p": {"electrons_per_atom": 3.4, "centre_eV": -4.28, "lower_mark_eV": -8.3, "upper_mark_eV": -1.1}}, "states_at_the_fermi_level_per_eV_per_atom": 0.17, "mean_states_per_eV_per_atom_in_ranges_from_the_fermi_level": {"−1.5 to 0 eV": 0.23, "−0.3 to 0 eV": 0.17, "0 to 0.3 eV": 0.2, "0 to 1.5 eV": 0.26}, "shares_at_the_fermi_level_percent": {"Ag 4d": 5, "Al 3p": 5, "Zn 3d": 1, "the rest": 88}, "states_at_the_fermi_level_per_eV_per_atom_of_its_element": {"Ag 4d": 0.029, "Zn 3d": 0.004, "Al 3p": 0.17}}, "structure": {"cell": {"a": 9.501, "c": 11.282}, "sites": [["Ag", "18f", 0.0227, 0.4291, 0.7096], ["Zn", "18f", 0.0469, 0.1817, 0.8061], ["Zn", "18f", 0.0583, 0.8569, 0.4106], ["Al", "3a", 0, 0, 0]], "relaxed_in": "r²SCAN", "starting_structure": "a calculated one from the Alexandria database"}, "ground_state": {"method": "r²SCAN", "program": "our DFT code", "energy_above_hull_meV_per_atom": 40, "magnetic_order": "none"}, "notes_on_the_results": {"notes": ["Within 1.5 eV of the Fermi level the density of states, per eV and atom and averaged over about 0.1 eV, is highest (0.31) at +1.30 eV. Within 1.5 eV of the Fermi level it is lowest (0.16) at −0.15 eV.", "The rest of the states lies in shells that aren't named, such as most elements' outer s, or in no orbital, as between the atoms. At the Fermi level it is so large that the named shells are a poor description. Most metals' empty p shells aren't projected on, so their neighbours' counts and shares take in part of that weight."]}, "run_times": {"this_property": ["Our DFT code, r²SCAN single point with density of states (19 atoms, 6×6×6 k-mesh, 10×10×10 k-mesh for the density of states): 86 s on 16 vCPUs (Intel Xeon)."]}}